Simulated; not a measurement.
{"what": "Modifying a surface, as before an etch: added O, on Ge(111), with one H on each top Ge atom", "coverage": "2 O atoms in the cell, which is 1.6 per nm², or 2/9 for each (1×1) cell of the unreconstructed face", "series": "The coverage changes, through 1, 2, 3, 9, 18 and 27 in the cell.", "method": "Plane-wave PAW DFT in our DFT code, with a smooth cutoff centred on 570 eV, a Γ-centred 3×3 mesh, a dipole correction, and Gaussian smearing of 0.02 eV, extrapolated to zero. Slabs and gases were relaxed in r²SCAN+rVV10. RPBE, rev-vdW-DF2 and HSE06 are single points on the r²SCAN+rVV10 structures and lattice, and of those only rev-vdW-DF2 has dispersion. The cell keeps the untreated lattice, so a modified layer can be strained. Energies have no zero-point, thermal or spin–orbit terms, and none is a barrier. Each slab's energy had a search for lower electronic states, spin-polarised ones included (a lighter one in HSE06). Each gas is the lowest of a few shapes, in each functional's own lowest spin, which needn't be the measured ground state.", "starting_surface": "Ge₅₄H₁₈, over 124.7 Å². The slab was cut from the bulk crystal, with 3 bilayers and an H-capped back. The lowest bilayer and its H are held.", "search": "Basin hopping with short anneals, on the learned potentials PET-MAD-XS and PET-MAD-S (1.6), which have no spin, tried 3,572 structures, with the added atoms on the surface, in its bonds and beneath it. The surface's own atoms could move, but none was added or lost. A structure didn't count if a molecule had come off, if two like added atoms had bonded, if one lay among the held atoms, or if it stood over 6 Å above the starting top. DFT calculated 9 of them and relaxed 4, with PET-MAD-S choosing the optimiser's steps. The lowest in this cell needn't be the real surface's form, nor one that it can reach.", "known_errors": "This kind's check against measurements passed for structures, and missed for energies and levels. In r²SCAN+rVV10, 25 bond lengths of adatoms on metals, Si and Ge were off by a mean 1.3% (0.03 Å), and the commonest site was right in all 30 layers, though for I on Ni(100) the lowest structure was a rebuilt one, and not the measured overlayer. It overbound H, O, Cl and I on metals by a mean 12% of the bond to the free atom (0.41 eV in 14 cases, against a mark of 8%), and by 28% in the four with a halogen. On those 14, rev-vdW-DF2 erred by 12% and RPBE by 5%. They take the lowest calculated coverage, which can be below the measured one. In r²SCAN+rVV10, eight changes of a work function, ionisation energy or electron affinity were off by a mean 38% (0.51 eV, against a mark of 25%), and 11 of 12 measured signs were right. The largest error was 87% (2.6 eV), for O on diamond, where the search found a rebuilt layer that the real surface needn't have. No binding energy was checked on a semiconductor. Against nine measured enthalpies of reactions among main-group gases, the bare electronic energies were off by a mean 2% (0.16 eV) in r²SCAN+rVV10, 8% in RPBE, 5% in rev-vdW-DF2 and 2% in HSE06. Against four of tungsten's fluorides, which also lack spin–orbit coupling, r²SCAN+rVV10 overbound by a mean 7% (0.9 eV). Removal energies haven't been checked against measurements, and aren't etch rates. They can jump by several eV between coverages, with how well the hole heals. Of about 1,600 whose remaining atoms another calculation also reached, a fifth were over 10% lower with the rest in its lowest known form. RPBE's removal energies can be far below the others'. In one test each on Si, TiN and HfO₂, relaxing the slabs in RPBE at its own volume raised them by 1, 5 and 19% (up to 0.65 eV), which closed under a fifth of that difference. A second search, twice as hard and from another seed, ended over 0.05 eV a cell above or below the first in 3 of 78 plain overlayers, and in 33 of 76 rebuilt layers. Those 33 differed by a median 3% of the mean reaction energy (0.04 eV), and four by over 10%. On the same structures and one k-point, VASP differed from our DFT code by a mean 0.7% in both 173 reaction energies (0.01 eV) and 100 removal energies (0.03 eV).", "lowest_structure_in_r²SCAN+rVV10": "The added atoms lie on the surface, and break none of its back bonds.", "reaction_energies_eV (negative is downhill)": [{"reaction": "1/2 O₂(g) → O(surface)", "mean_from_the_starting_surface": {"r²SCAN+rVV10": -2.56, "RPBE": -2.29, "rev-vdW-DF2": -2.52, "HSE06": -2.48}, "methods_on_its_sign": "they agree", "mean_from_1_to_2_in_the_cell": {"r²SCAN+rVV10": -2.59, "RPBE": -2.31, "rev-vdW-DF2": -2.55, "HSE06": -2.51}}, {"reaction": "O(g) → O(surface)", "mean_from_the_starting_surface": {"r²SCAN+rVV10": -5.39, "RPBE": -5.18, "rev-vdW-DF2": -5.6, "HSE06": -5.19}, "methods_on_its_sign": "they agree"}, {"reaction": "H₂O(g) → O(surface) + H₂(g)", "mean_from_the_starting_surface": {"r²SCAN+rVV10": -0.07, "RPBE": 0.07, "rev-vdW-DF2": -0.1, "HSE06": 0.14}, "methods_on_its_sign": "they disagree, though the two with dispersion agree"}], "taking_off_an_atom": {"about": "The energy to take one atom of the surface into the gas, alone or with ligands from within 5 Å. PET-MAD-S ranked up to 12 unlike atoms that have enough within that reach, mostly with only their own and the nearest others, and DFT relaxed what the easiest of those left behind. That had no further search, so each value is an upper bound on its reaction's energy in this cell. A lone atom was taken from a modified site. Bonds and moves are net changes, since a like atom can drop into the hole. Only these products were tried.", "from_this_surface": [{"leaves_as": "Ge(g)", "its_unpaired_electrons_in_r²SCAN+rVV10": 2, "energy_eV": {"r²SCAN+rVV10": 5.61, "RPBE": 4.66, "rev-vdW-DF2": 5.06, "HSE06": 5.4}, "methods_on_the_sign": "they agree", "bonds_cut": {"Ge–Ge": 3, "Ge–O": 1}, "net_bonds_gained_by_the_rest": {"Ge–O": 2}, "atoms_tried": 2, "largest_move_of_the_rest_Å": 2.48}, {"leaves_as": "GeO(g)", "its_unpaired_electrons_in_r²SCAN+rVV10": 0, "energy_eV": {"r²SCAN+rVV10": 4.27, "RPBE": 2.85, "rev-vdW-DF2": 3.33, "HSE06": 4.23}, "methods_on_the_sign": "they agree", "bonds_cut": {"Ge–Ge": 3, "O–H": 1}, "net_bonds_gained_by_the_rest": {"Ge–H": 1}, "its_ligands": "It had 1 of its 1 ligand already.", "atoms_tried": 9, "largest_move_of_the_rest_Å": 2.56, "doubts": ["Some of these results are doubtful; see the notes after them."], "notes_on_the_results": {"doubts": ["It has little or no gap in r²SCAN+rVV10, and the mesh was chosen for a slab with one."]}}], "from_the_starting_surface": [{"leaves_as": "GeH(g)", "its_unpaired_electrons_in_r²SCAN+rVV10": 1, "energy_eV": {"r²SCAN+rVV10": 5.63, "RPBE": 4.2, "rev-vdW-DF2": 4.74, "HSE06": 5.51}, "methods_on_the_sign": "they agree", "bonds_cut": {"Ge–Ge": 3}, "its_ligands": "It had 1 of its 1 ligand already.", "atoms_tried": 2, "largest_move_of_the_rest_Å": 0.19, "doubts": ["Some of these results are doubtful; see the notes after them."], "notes_on_the_results": {"doubts": ["It has little or no gap in r²SCAN+rVV10, and the mesh was chosen for a slab with one."]}}]}, "the_modified_layer": {"about": "All in r²SCAN+rVV10, as means over each group. For the surface's own atoms, two numbers are the values before and after the modification. Bonds are judged by distance. A back bond joins two of the starting surface's atoms, other than H and terminal groups, and counts as broken once it's 25% longer or another atom has gone into it. ICOHP (more negative for a stronger covalent bond, and not a bond energy) and the bond order ICOBI come from our DFT code's own, still provisional projection, and compare only between bonds of the same elements. Bader's charges are left out where their basins are in doubt. Löwdin's depend on the projection, and show only trends.", "added_atoms": [{"atoms": "2 O, bonded to 1 Ge and 1 H", "height_over_those_Å": 0.69, "Bader_charge_e": -1.2, "Löwdin_charge_e": -0.73, "O–Ge": {"length_Å": 1.807, "ICOHP_eV": -6.9, "ICOBI": 0.8}, "O–H": {"length_Å": 0.965, "ICOHP_eV": -9.14, "ICOBI": 0.81}}], "lowest_and_highest_added_atom_over_the_starting_top_Å": [0.19, 0.24], "mean_distance_to_the_nearest_like_added_atom_Å": {"O": 3.5}, "the_surface's_atoms": [{"atoms": "2 Ge, bonded to 1 O of the added atoms", "rise_Å": -0.03, "Bader_charge_e": [0.31, 0.64], "change_of_Löwdin_charge_e": 0.42, "back_bonds_an_atom": {"before": 3.0, "kept": 3.0}, "kept_back_bonds": {"to": "Ge", "length_Å": [2.438, 2.441], "ICOHP_eV": [-5.29, -5.32], "ICOBI": [0.904, 0.861]}}], "broken_back_bonds_in_the_cell": 0}, "levels_eV": {"about": "The edges are the highest filled and lowest empty levels on the mesh, from the vacuum over the top face. The whole slab's are often states of its untreated back, so the upper half's take only levels with a third or more of their weight above about the starting slab's middle, and can jump by 1 eV or more as a level crosses that share. They are a thin slab's, which may be surface states, and aren't the bulk's ionisation energy or electron affinity.", "edges": {"r²SCAN+rVV10": {"before": {"whole_slab": [-4.54, -3.73], "upper_half": [-4.54, -3.73]}, "after": {"whole_slab": [-4.66, -3.89], "upper_half": [-4.66, -3.89]}}, "HSE06": {"before": {"whole_slab": [-4.7, -3.52], "upper_half": [-4.7, -3.52]}, "after": {"whole_slab": [-4.85, -3.7], "upper_half": [-4.85, -3.7]}}}, "rise_of_the_vacuum_level_over_the_held_atoms'_potential": {"r²SCAN+rVV10": 0.15, "RPBE": 0.13, "rev-vdW-DF2": 0.14, "HSE06": 0.18}}, "other_structures": {"others_that_r²SCAN+rVV10_relaxed_to_within_0.01_to_0.2_eV_a_cell": 2, "some_with_other_sites_or_bonds (which needn't be the next lowest)": [{"r²SCAN+rVV10_energy_above_this_one_eV_a_cell": 0.58, "added_atoms": "1 O bonded to 1 Ge and 1 H; 1 O bonded to 2 Ge. Broken bonds of the surface's own: 1."}]}, "structure": {"about": "Relaxed in r²SCAN+rVV10, in Cartesian Å, and without its 45 deepest atoms.", "cell": [[12.0, 0.0, 0.0], [-6.0, 10.392, 0.0], [0.0, 0.0, 30.0]], "added": ["O 0.12 0.05 12.61", "O 1.87 3.08 12.56"], "others": ["H 1.79 3.89 13.09", "H 0.56 0.87 12.90", "H 3.98 6.94 12.40", "H -3.98 6.91 12.39", "H 6.02 3.45 12.39", "H 2.00 10.39 12.38", "H -2.01 3.47 12.38", "H 0.01 6.92 12.37", "H 3.97 0.02 12.37", "Ge 3.99 6.93 10.85", "Ge -3.99 6.92 10.85", "Ge 6.01 3.46 10.85", "Ge 8.01 0.00 10.84", "Ge 9.99 3.47 10.84", "Ge -1.99 10.39 10.83", "Ge 0.00 6.93 10.83", "Ge 0.03 0.02 10.82", "Ge 1.98 3.41 10.78", "Ge 6.00 8.08 10.09", "Ge 4.00 4.62 10.09", "Ge 10.00 1.16 10.06", "Ge -2.00 8.08 10.06", "Ge 8.00 4.62 10.05", "Ge 6.01 1.15 10.05", "Ge 2.00 8.09 10.05", "Ge -0.02 4.62 10.04", "Ge 2.03 1.12 9.98"]}, "run_times": ["r²SCAN+rVV10 relaxation of the starting surface in our DFT code, with other functionals' single points (72 atoms): 608 s on 16 vCPUs (AMD EPYC).", "r²SCAN+rVV10 relaxations of a gas in our DFT code, with other functionals' single points, 7 runs (1 to 3 atoms): 29 to 800 s each on 8 vCPUs (AMD EPYC).", "relaxations with the treatment undone, on the learned potential PET-MAD-S (1.6): 22 s on 16 vCPUs (AMD EPYC 9755).", "r²SCAN+rVV10 relaxations of the surfaces that products leave behind, in our DFT code, with other functionals' single points (70 atoms): 3,005 s on 16 vCPUs (AMD EPYC).", "HSE06 single points in our DFT code, from r²SCAN+rVV10's states (70 atoms): 98 s on one H200.", "a look for atoms to remove, on the learned potential PET-MAD-S (1.6): 20 s on 16 vCPUs (Intel Xeon).", "basin hopping on the learned potentials PET-MAD-XS and PET-MAD-S (1.6), 2 runs (74 atoms): 746 to 763 s each on 16 vCPUs (AMD EPYC).", "r²SCAN+rVV10 relaxations of a coverage's candidates in our DFT code, with other functionals' single points (74 atoms): 4,690 s on 16 vCPUs (Intel Xeon).", "r²SCAN+rVV10 relaxations of the surfaces that products leave behind, in our DFT code, with other functionals' single points (73 atoms): 3,733 s on 32 vCPUs (AMD EPYC).", "HSE06 single points in our DFT code, from r²SCAN+rVV10's states (72 atoms): 184 s on one H100."]}